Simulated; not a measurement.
{"formula": "V3CoRu2", "space_group": "P4/mmm", "property": "orbital make-up of the electronic states", "method": {"name": "r²SCAN, with Löwdin's projections of the states", "program": "our DFT code", "known_error": "In our tests on 61 crystals, our DFT code and VASP agreed within 0.05 eV on a centre and 1 point on a share nine times in ten, but another choice of orbitals often changes a share by 10 to 60% of itself, and typically moves a centre by 0.1 eV, or by 0.3 for an early metal's d and 0.7 for a metal's p."}, "notes": ["Our DFT code projects the states on free atoms' orbitals, made orthogonal by Löwdin's method, and our own script averages over energy, so counts and shares are approximate.", "A shell's centre is the mean energy of the middle 80% of its filled states, over all its element's atoms, and its marks are the means around their 10% and 90% points. Its count includes its share of the bonds, so a formally empty shell has one too.", "Energies are from the Fermi level, and states are counted down to −12 eV, or −17 for V 3d. A shell may have gaps between its marks, so its centre is a mean and needn't be a level. Weight in a distant band can pull a mark far out, and the centre too.", "Densities of states are of both spins, and are converged to about 5%, except beside narrow peaks and in dips. Those at the Fermi level are averaged over about 0.1 eV, so beside a steep edge they take in its tail.", "The rest of the states lies in shells that aren't named, such as most elements' outer s, or in no orbital, as between the atoms. Most metals' empty p shells aren't projected on, so their neighbours' counts and shares take in part of that weight.", "The remaining notes are on the crystal's structure and ground state.", "r²SCAN puts the magnetic metals Cr, Fe and Co too low in energy beside many of their compounds, so one that has been made can seem unstable, most of all where that element is among its competing phases.", "r²SCAN can give a metal moments that are too large, or that the real one lacks, and can choose the wrong order."], "structure": {"cell": {"a": 2.971, "c": 8.81}, "sites": [["V", "1a", 0, 0, 0], ["V", "2g", 0, 0, 0.3449], ["Co", "1d", 0.5, 0.5, 0.5], ["Ru", "2h", 0.5, 0.5, 0.1722]], "relaxed_in": "r²SCAN", "starting_structure": "a calculated one from the Alexandria database"}, "values": {"filled_shells": {"V 3d": {"electrons_per_atom": 3.8, "centre_eV": -2.53, "lower_mark_eV": -4.8, "upper_mark_eV": -0.4}, "Co 3d": {"electrons_per_atom": 7.7, "centre_eV": -2.8, "lower_mark_eV": -4.6, "upper_mark_eV": -1.3}, "Ru 4d": {"electrons_per_atom": 7.3, "centre_eV": -3.53, "lower_mark_eV": -5.2, "upper_mark_eV": -1.7}}, "states_at_the_fermi_level_per_eV_per_atom": 0.84, "mean_states_per_eV_per_atom_in_ranges_from_the_fermi_level": {"−1.5 to 0 eV": 0.66, "−0.3 to 0 eV": 0.71, "0 to 0.3 eV": 0.85, "0 to 1.5 eV": 1.63}, "shares_at_the_fermi_level_percent": {"V 3d": 71, "Ru 4d": 17, "Co 3d": 6, "the rest": 7}, "states_at_the_fermi_level_per_eV_per_atom_of_its_element": {"V 3d": 1.18, "Co 3d": 0.28, "Ru 4d": 0.42}}, "ground_state": {"method": "r²SCAN", "program": "our DFT code", "energy_above_hull_meV_per_atom": 30, "magnetic_order": "ferrimagnetic"}, "notes_on_the_results": {"notes": ["Within 1.5 eV of the Fermi level the density of states, per eV and atom and averaged over about 0.1 eV, is highest (2.18) at +0.60 eV. Within 1.5 eV of the Fermi level it is lowest (0.52) at −0.40 eV."]}, "run_times": {"this_property": ["Our DFT code, r²SCAN single point with density of states (6 atoms, 576 k-points, 3,872-point k-mesh for the density of states, spin-polarised): 24 s on 16 vCPUs (AMD EPYC)."]}}